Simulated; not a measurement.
{"formula": "Li2S", "space_group": "Fm-3m", "property": "relaxed structure and ground state", "method": {"name": "r²SCAN", "program": "dft", "in_general": "The crystal is relaxed with density functional theory in a plane-wave PAW code, using r²SCAN, a meta-GGA functional, with spin. DFT starts from a learned potential's guess (PET-MAD or PET-OMat) where that lies near the starting structure, and from the starting structure too where the guess goes far. A few collinear magnetic orders are tried wherever a moment survives, and the relaxation keeps the starting symmetry unless such an order lowers it. All this is at 0 K, for perfectly ordered crystals, without zero-point energy, spin–orbit coupling, a Hubbard U or long-range dispersion forces."}, "structure": {"cell": {"a": 5.69}, "sites": [["Li", "8c", 0.25, 0.25, 0.25], ["S", "4a", 0, 0, 0]], "relaxed_in": "r²SCAN", "starting_structure": "a measured one from the Crystallography Open Database", "before_relaxation": {"space_group": "Fm-3m", "cell": {"a": 5.723}, "sites": [["Li", "8c", 0.25, 0.25, 0.25], ["S", "4a", 0, 0, 0]]}}, "values": {"volume_Å3_per_atom": 15.35, "density_g_per_cm3": 1.66, "formation_energy_eV_per_atom": -1.511, "cohesive_energy_eV_per_atom": 3.55, "band_gap_eV": 3.87, "least_direct_gap_eV": 4.96, "magnetic_order": "none"}, "measured": ["Measured at an unlisted temperature: a = 5.723 Å (Solid State Ionics, Proc. Symp. A2 Int. Conf. Adv. Mater. 1991, 325, 1992; COD 1539542). The relaxed volume is 1.7% smaller."], "notes_on_the_results": {"notes": ["Relaxed Li₂S: space group Fm-3m, 3 atoms in the primitive cell, 15.35 Å³ per atom, 1.66 g/cm³", "Neighbours: Li has 4 S at 2.46 Å [LiS₄ tetrahedron]. S has 8 Li at 2.46 Å [SLi₈ cube]. The shortest Li–Li distance is 2.85 Å.", "Formation energy: −1.511 eV per atom, from bcc Li (space group Im-3m) and orthorhombic S₈ (space group Fddd).", "Cohesive energy: 3.55 eV per atom, from free atoms. The elements' own are Li 1.58, S 2.95. The calculated values leave out spin–orbit coupling.", "Magnetism: no moments survive from a start with parallel spins.", "Band gap (r²SCAN): 3.87 eV, indirect, from Γ to X. The least direct gap is 4.96 eV, at Γ."]}, "run_times": {"this_calculation": ["r²SCAN single point, 2 runs (3 atoms): 3 s (9×9×9 k-mesh) and 4 s (6×6×6 k-mesh, spin-polarised) on 4 vCPUs (Intel Xeon).", "r²SCAN relaxation (3 atoms, 6×6×6 k-mesh, 4 steps): 3 s on 4 vCPUs (Intel Xeon).", "r²SCAN single point with band energies, 2 runs (3 atoms, 6×6×6 k-mesh): 3 s (bands at 52 k-points) and 6 s (bands at 5 k-points) on 4 vCPUs (Intel Xeon).", "Together these used 76 vCPU-seconds."]}}